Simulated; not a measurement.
{"formula": "CsUVO6", "space_group": "P2_1/c", "property": "elastic stiffness", "method": {"name": "r²SCAN, from the stresses under strains of about 1% with the atoms relaxed, at 0 K", "program": "dft", "known_error": "In our tests of r²SCAN on semiconductors and insulators without moments, the bulk modulus was typically 6% from the measured one (167 crystals), and the shear modulus 4%, mostly too high (57)."}, "notes": ["The constants are the independent ones, in Voigt's notation, with x along a and y in the plane of a and b.", "The first three moduli are a polycrystal's, as Hill's means of Reuss's and Voigt's bounds, and they give the sound speeds and the Debye temperature. The hydrostatic bulk modulus is a single crystal's, in the limit of zero pressure. The minimum conductivity is Cahill's estimate of what vibrations alone would carry in the same solid fully disordered, at high temperature, and isn't the crystal's.", "An elastically stable crystal can still have unstable vibrations.", "The values leave out spin–orbit coupling.", "The remaining notes are on the crystal's structure and ground state.", "Where empty 5f levels set the gap, that in r²SCAN can be far narrower than a hybrid functional's, and we haven't tested it against measurement.", "With spin–orbit coupling a gap in r²SCAN is usually too narrow, so it needn't be nearer the real one than the gap without."], "caution": "Some of these results are doubtful; see the notes after them.", "values": {"bulk_modulus_GPa": 39.9, "shear_modulus_GPa": 21.3, "young_modulus_GPa": 54.2, "poisson_ratio": 0.27, "elastically_stable": true, "elastic_constants_GPa": {"C11": 37.1, "C12": 26.2, "C13": 22.2, "C22": 105, "C23": 45.1, "C33": 101, "C44": 40.0, "C55": 16.5, "C66": 15.7, "C15": -3.1, "C25": -10.7, "C35": -19.2, "C46": -4.7}, "density_g_per_cm3": 5.42, "hydrostatic_bulk_modulus_GPa": 31.9, "bulk_modulus_bounds_GPa": [31.9, 47.8], "shear_modulus_bounds_GPa": [18.1, 24.4], "universal_anisotropy_index": 2.2, "bulk_over_shear_modulus": 1.87, "young_moduli_along_x_y_z_GPa": [28.9, 76.1, 64.6], "linear_compressibilities_along_x_y_z_per_TPa": [22.5, 2.55, 6.31], "longitudinal_sound_speed_km_per_s": 3.55, "transverse_sound_speed_km_per_s": 1.98, "mean_sound_speed_km_per_s": 2.21, "debye_temperature_K": 252, "minimum_lattice_thermal_conductivity_W_per_m_K": 0.62}, "measured": ["Measured: density 5.51 g/cm³ (margaritasite)."], "structure": {"cell": {"a": 7.443, "b": 8.424, "c": 10.529, "beta": 105.81}, "sites": [["Cs", "4e", 0.0378, 0.2306, 0.3641], ["U", "4e", 0.4873, 0.021, 0.1806], ["V", "4e", 0.3963, 0.6481, 0.9439], ["O", "4e", 0.1762, 0.6327, 0.9301], ["O", "4e", 0.2403, 0.0639, 0.1236], ["O", "4e", 0.2667, 0.023, 0.7613], ["O", "4e", 0.4234, 0.7091, 0.7841], ["O", "4e", 0.466, 0.0595, 0.3938], ["O", "4e", 0.4682, 0.6566, 0.5055]], "relaxed_in": "r²SCAN", "starting_structure": "a measured one from the Crystallography Open Database"}, "ground_state": {"method": "r²SCAN", "program": "dft", "energy_above_hull_meV_per_atom": 0, "magnetic_order": "none"}, "notes_on_the_results": {"notes": ["The crystal is so anisotropic that its polycrystal's bulk modulus, and what follows from that, is only a rough guide.", "The remaining notes are on the crystal's structure and ground state.", "Learned potentials relaxed some other structures of this formula and put them higher, and DFT didn't calculate them, so one may still be lower.", "The ground state's band edges weren't searched for again with spin–orbit coupling, so its gap with that may be too wide."]}, "run_times": {"this_property": ["r²SCAN relaxation in a fixed cell for the elastic constants, 9 runs (36 atoms, 30 k-points): from 22 s (3 steps) to 60 s (6 steps) on 16 vCPUs (AMD EPYC), summing to 6.6 min."]}}